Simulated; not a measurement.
{"formula": "Sr3Fe2Cu2As4", "space_group": "P2/c", "property": "Bader charges", "method": {"name": "r²SCAN, with Bader's analysis of the density", "program": "our DFT code", "known_error": "In our tests on over 100 crystals, our DFT code's and VASP's mean charges of an element differed by 0.01 e in the median, and by about 0.3 e at most, in perchlorates, where our DFT code's match a calculation with all the electrons."}, "notes": ["Sites are numbered by element in the order of the structure's list, and are given only where an element's atoms differ by 0.05 e or more.", "A Bader charge is not an oxidation state: in a salt it's usually smaller, and in an alloy it also counts how the atoms share the space.", "Our own script averages the atoms' charges, and gives any maximum of the density on a bond between two like atoms of a non-metal or metalloid to those atoms.", "Electrons between the atoms, as in an electride, count as an atom's unless the density has a maximum there.", "The remaining notes are on the crystal's structure and ground state.", "r²SCAN puts the magnetic metals Cr, Fe and Co too low in energy beside many of their compounds, so one that has been made can seem unstable, most of all where that element is among its competing phases.", "r²SCAN can give a metal moments that are too large, or that the real one lacks, and can choose the wrong order."], "values": {"mean_charges_e": {"Sr": 1.41, "Fe": 0.6, "Cu": -0.14, "As": -1.29}, "charges_of_unlike_sites_e": {"As1": -1.26, "As2": -1.33}, "mean_basin_volumes_Å3": {"Sr": 18.8, "Fe": 15.0, "Cu": 17.7, "As": 29.7}}, "structure": {"cell": {"a": 15.961, "b": 4.175, "c": 7.222, "beta": 90.86}, "sites": [["Sr", "2e", 0, 0.2499, 0.25], ["Sr", "4g", 0.2736, 0.2408, 0.259], ["Fe", "4g", 0.4518, 0.2296, 0.596], ["Cu", "4g", 0.1372, 0.2508, 0.9211], ["As", "4g", 0.1357, 0.2504, 0.5878], ["As", "4g", 0.3976, 0.2697, 0.9313]], "relaxed_in": "r²SCAN", "starting_structure": "a calculated one from the Alexandria database"}, "ground_state": {"method": "r²SCAN", "program": "our DFT code", "energy_above_hull_meV_per_atom": 43, "magnetic_order": "antiferromagnetic"}, "notes_on_the_results": {"notes": ["The remaining notes are on the crystal's structure and ground state.", "The crystal's relaxation began in space group P-3m1 with 11 atoms in the primitive cell, and didn't keep that symmetry."]}, "run_times": {"this_property": ["Our DFT code, r²SCAN single point with Bader charges (44 atoms, 144 k-points, spin-polarised): 17 min on 16 vCPUs (Intel Xeon)."]}}